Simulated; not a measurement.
{"formula": "MgTi5Ga3", "space_group": "P6_3/mcm", "property": "plasma frequency and Fermi velocity", "method": {"name": "r²SCAN", "program": "The DFT code and BoltzTraP2 26.3.1", "known_error": "In our tests on 28 metals, its plasma frequencies missed the measured ones by 13% in the median and were mostly too high, most of all in the magnets Fe and FeSn, at 1.7 and 2.6 times the measured."}, "notes": ["BoltzTraP2 interpolated the bands from 171 irreducible k-points. The sums over the Fermi surface are at 300 K, without spin–orbit coupling. The plasma frequency is Drude's, unscreened. All electrons are taken to have one mean free path λ, which isn't calculated. Correlations that make electrons heavier are left out.", "These are the figures of the magnetic order that is given, and can change much with that order."], "caution": "The crystal's structure or ground state is in some doubt; see the notes after the results.", "structure": {"cell": {"a": 7.843, "c": 5.477}, "sites": [["Mg", "2b", 0, 0, 0], ["Ti", "4d", "1/3", "2/3", 0], ["Ti", "6g", 0.3285, 0, 0.25], ["Ga", "6g", 0.6561, 0, 0.25]], "relaxed_in": "r²SCAN", "starting_structure": "a calculated one from the Alexandria database"}, "values": {"plasma_frequency_eV": 2.71, "rms_fermi_velocity_1e5_m_per_s": 2.43, "resistivity_times_mean_free_path_1e-16_ohm_m2": 17.4, "lowest_plasma_frequency_eV": 1.62, "highest_plasma_frequency_eV": 4.1, "resistivity_times_mean_free_path_along_best_axis_1e-16_ohm_m2": 7.92, "resistivity_times_mean_free_path_along_worst_axis_1e-16_ohm_m2": 43.3}, "ground_state": {"method": "r²SCAN", "program": "dft", "energy_above_hull_meV_per_atom": 46, "magnetic_order": "antiferromagnetic", "kind_of_order_is_decided_in_this_method": false}, "notes_on_the_results": {"notes": ["The plasma frequency is 1.62 eV in the ab plane and 4.10 along c, with a root mean square of 2.71. On their own k-mesh, these sums have 0.77 states per eV and atom at the Fermi level.", "The resistivity times λ is 43.3 × 10⁻¹⁶ Ω m² in the ab plane and 7.92 along c, with a harmonic mean of 17.4.", "The remaining notes are on the crystal's structure and ground state.", "The magnetic order is undecided, since the lowest states are too close to rank with confidence. DFT often gives a metal weak moments that the real one lacks, so this one's may not be real."]}, "run_times": {"this_property": ["r²SCAN single point with band energies, 5 runs (18 atoms, 441 k-points, spin-polarised): from 34 s (bands at 35 k-points) to 2.6 min (bands at 320 k-points) on 16 vCPUs (AMD EPYC), summing to 7.9 min.", "BoltzTraP2, band interpolation and Boltzmann transport, 3 runs (18 atoms, 24 bands): from 5 s (35 irreducible k-points) to 6 s (171 irreducible k-points) on 4 vCPUs (AMD EPYC), summing to 17 s.", "Together these used 2.1 vCPU-hours."]}}